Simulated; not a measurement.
{"formula": "SrAu4Al4", "space_group": "I4/m", "property": "relaxed structure and formation energy", "method": {"name": "r²SCAN", "program": "our DFT code", "known_error": "On alloys and other crystals with few anions or none in our tests, it missed measured formation enthalpies by 0.05 eV per atom and volumes by 1.5% on average. Its competing phases and elements may have used any of our builds. Put on one zero, their energies agreed within 0.13 meV per atom in nine of ten, but about one magnetic run in fifty ended in another state."}, "notes": ["A learned potential took the relaxation's first steps, and DFT finished it. No distortion of lower symmetry was looked for, except any that an order of spins or orbitals brings, so the crystal may be unstable against one.", "The values with spin–orbit coupling rest on a further run, with no atom moved. All the others leave it out. In our tests on six compounds, our DFT code and VASP differed by 0.01 eV per atom on average in the coupling's effect on the formation energy.", "The hull is built from a list of measured and predicted phases of these elements, in the same method. Most of those were relaxed by a learned potential and then loosely by DFT, which in a few left the potential's cell as it was.", "In our tests the cohesive energies of 22 transition metals missed by 0.4 eV per atom on average, and a compound carries its elements' errors in proportion.", "The states at the Fermi level are averaged over about 0.1 eV.", "The formation energy is relative to fcc Sr (ferromagnetic in r²SCAN, unlike the real metal; the moments lower that metal by about 8 meV per Sr atom), fcc Au and fcc Al.", "Our list of phases has no other structure of this formula, so none was compared."], "structure": {"cell": {"a": 8.818, "c": 4.788}, "sites": [["Sr", "2a", 0, 0, 0], ["Au", "8h", 0.1902, 0.3256, 0], ["Al", "8h", 0.1119, 0.6085, 0]], "relaxed_in": "r²SCAN", "before_relaxation": {"source": "a calculated one from the Alexandria database", "space_group": "I4/m", "cell": {"a": 8.877, "c": 4.839}, "sites": [["Sr", "2a", 0, 0, 0], ["Au", "8h", 0.1916, 0.3274, 0], ["Al", "8h", 0.1113, 0.6094, 0]]}}, "values": {"formation_energy_eV_per_atom": -0.609, "energy_above_hull_meV_per_atom": 17, "cohesive_energy_eV_per_atom": 3.93, "band_gap_eV": 0.0, "states_at_fermi_level_per_eV_per_atom": 0.19, "unenhanced_sommerfeld_coefficient_mJ_per_K2_per_mol_of_atoms": 0.46, "density_g_per_cm3": 8.77, "volume_Å3_per_atom": 20.68, "magnetic_order": "none", "formation_energy_with_spin_orbit_eV_per_atom": -0.639, "band_gap_with_spin_orbit_eV": 0.0, "states_at_fermi_level_with_spin_orbit_per_eV_per_atom": 0.2, "dimensions_of_bonding": 3, "is_polar": false, "nearest_neighbours_Å": {"Au–Al": 2.56, "Sr–Au": 3.33}, "neighbours": {"Sr": "12 Au (4 at 3.33 and 8 at 3.94 Å) and 4 Al at 3.59 Å", "Au": "5 Al (2 at 2.56, 2 at 2.59 and 1 at 2.73 Å), 2 Au at 2.94 Å and 3 Sr (1 at 3.33 and 2 at 3.94 Å)", "Al": "5 Au (2 at 2.56, 2 at 2.59 and 1 at 2.73 Å), 5 Al (1 at 2.75 and 4 at 3.08 Å) and 1 Sr at 3.59 Å"}, "lowest_mixture_of_other_formulas": [{"formula": "SrAu3Al2", "space_group": "Pnma", "share_of_atoms": 0.667, "formation_energy_eV_per_atom": -0.698, "structure_is_from": "the Materials Project"}, {"formula": "AuAl2", "space_group": "Fm-3m", "share_of_atoms": 0.333, "formation_energy_eV_per_atom": -0.483, "structure_is_from": "the Materials Project"}], "energy_above_that_mixture_meV_per_atom": 17}, "notes_on_the_results": {"notes": ["The relaxed crystal is itself among the listed phases, one from Alexandria.", "No lower state came from starting with parallel spins.", "Its electrons could fill whole bands, but these overlap the next by at least 1.67 eV."]}, "run_times": {"relaxation_and_ground_state": ["The learned potential PET-MAD, first guess at the structure, which DFT may not use (9 atoms): 11 s on 4 vCPUs (Intel Xeon).", "Our DFT code, r²SCAN single point, 5 runs (9 atoms): from 8 s (45 k-points, spin-polarised) to 18 s (648 k-points) on 4 vCPUs (AMD EPYC), summing to 58 s.", "Our DFT code, r²SCAN relaxation (9 atoms, 256 k-points, 5 steps): 7 s on 16 vCPUs (AMD EPYC).", "Our DFT code, r²SCAN single point with band energies (9 atoms, 256 k-points, bands at 193 k-points): 12 s on 16 vCPUs (AMD EPYC).", "Our DFT code, r²SCAN single point with density of states (9 atoms, 192 k-points, 1,536-point k-mesh for the density of states): 7 s on 16 vCPUs (AMD EPYC).", "Our DFT code, r²SCAN+SOC single point with density of states (9 atoms, 192 k-points, 1,536-point k-mesh for the density of states): 36 s on 16 vCPUs (AMD EPYC).", "Together these used 21 vCPU-minutes."]}}